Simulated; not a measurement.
{"formula": "ScAu2Zn2Ga2", "space_group": "R-3m", "property": "relaxed structure and formation energy", "method": {"name": "r²SCAN", "program": "our DFT code", "known_error": "On alloys and other crystals with few anions or none in our tests, it missed measured formation enthalpies by 0.05 eV per atom and volumes by 1.5% on average. Its competing phases and elements may have used any of our builds. Put on one zero, their energies agreed within 0.13 meV per atom in nine of ten, but about one magnetic run in fifty ended in another state."}, "notes": ["The values with spin–orbit coupling rest on a further run, with no atom moved. All the others leave it out. In our tests on six compounds, our DFT code and VASP differed by 0.01 eV per atom on average in the coupling's effect on the formation energy.", "The hull is built from a list of measured and predicted phases of these elements, in the same method. Most of those were relaxed by a learned potential and then loosely by DFT, which in a few left the potential's cell as it was.", "In our tests the cohesive energies of 22 transition metals missed by 0.4 eV per atom on average, and a compound carries its elements' errors in proportion.", "The states at the Fermi level are averaged over about 0.1 eV.", "The formation energy is relative to hcp Sc (ferromagnetic in r²SCAN, unlike the real metal; the moments lower that metal by about 40 meV per Sc atom), fcc Au, hcp Zn and α-Ga.", "Our list of phases has no other structure of this formula, so none was compared."], "values": {"formation_energy_eV_per_atom": -0.424, "energy_above_hull_meV_per_atom": 26, "cohesive_energy_eV_per_atom": 3.21, "band_gap_eV": 0.0, "states_at_fermi_level_per_eV_per_atom": 0.28, "unenhanced_sommerfeld_coefficient_mJ_per_K2_per_mol_of_atoms": 0.66, "density_g_per_cm3": 9.71, "volume_Å3_per_atom": 17.32, "magnetic_order": "none", "formation_energy_with_spin_orbit_eV_per_atom": -0.447, "band_gap_with_spin_orbit_eV": 0.0, "states_at_fermi_level_with_spin_orbit_per_eV_per_atom": 0.28, "dimensions_of_bonding": 3, "is_polar": false, "nearest_neighbours_Å": {"Au–Ga": 2.57, "Au–Zn": 2.61, "Sc–Ga": 2.87}, "neighbours": {"Sc": "6 Ga at 2.87 Å, 2 Zn at 2.91 Å and 6 Au at 3.07 Å", "Au": "4 Ga (3 at 2.57 and 1 at 3.06 Å), 4 Zn (1 at 2.61 and 3 at 2.80 Å) and 3 Sc at 3.07 Å", "Zn": "4 Au (1 at 2.61 and 3 at 2.80 Å), 3 Zn at 2.91 Å, 1 Sc at 2.91 Å and 3 Ga at 2.99 Å", "Ga": "4 Au (3 at 2.57 and 1 at 3.06 Å), 3 Sc at 2.87 Å and 3 Zn at 2.99 Å"}, "shortest_distances_of_other_pairs_Å": {"Ga–Ga": 3.69}, "lowest_mixture_of_other_formulas": [{"formula": "ScAuGa", "space_group": "Imm2", "share_of_atoms": 0.391, "formation_energy_eV_per_atom": -0.805, "structure_is_by_analogy": true}, {"formula": "AuZn3", "space_group": "Pm-3n", "share_of_atoms": 0.373, "formation_energy_eV_per_atom": -0.18, "structure_is_from": "the Materials Project"}, {"formula": "AuGa2", "space_group": "Fm-3m", "share_of_atoms": 0.186, "formation_energy_eV_per_atom": -0.225, "structure_is_from": "the Materials Project"}, {"formula": "Sc2ZnGa5", "space_group": "Pbam", "share_of_atoms": 0.05, "formation_energy_eV_per_atom": -0.519, "structure_is_from": "Alexandria"}], "energy_above_that_mixture_meV_per_atom": 26}, "structure": {"cell": {"a": 4.398, "c": 21.72}, "sites": [["Sc", "3a", 0, 0, 0], ["Au", "6c", 0, 0, 0.2542], ["Zn", "6c", 0, 0, 0.1341], ["Ga", "6c", 0, 0, 0.395]], "relaxed_in": "r²SCAN", "before_relaxation": {"source": "a calculated one from the Alexandria database", "space_group": "R-3m", "cell": {"a": 4.468, "c": 21.79}, "sites": [["Sc", "3a", 0, 0, 0], ["Au", "6c", 0, 0, 0.2555], ["Zn", "6c", 0, 0, 0.1342], ["Ga", "6c", 0, 0, 0.3935]]}}, "notes_on_the_results": {"notes": ["DFT reaches this structure both by itself and after a learned potential has taken the relaxation's first steps. No distortion of lower symmetry was looked for, except any that an order of spins or orbitals brings, so the crystal may be unstable against one.", "No lower state came from starting with parallel or opposed spins."]}, "run_times": {"relaxation_and_ground_state": ["The learned potential PET-MAD, first guess at the structure, which DFT may not use (7 atoms): 13 s on 4 vCPUs (AMD EPYC).", "Our DFT code, r²SCAN single point, 8 runs: from 6 s (7 atoms, 256 k-points, light settings) to 24 s (14 atoms, 128 k-points, spin-polarised, light settings) on 4 vCPUs (AMD EPYC), summing to 94 s.", "Our DFT code, r²SCAN single point, 2 runs (14 atoms, 128 k-points, spin-polarised, light settings): 11 to 14 s each on 16 vCPUs (AMD EPYC).", "Our DFT code, r²SCAN relaxation, 2 runs (7 atoms): 10 s (108 k-points, 5 steps) and 20 s (338 k-points, 7 steps) on 4 vCPUs (AMD EPYC).", "Our DFT code, r²SCAN relaxation (7 atoms, 864 k-points, 5 steps): 12 s on 16 vCPUs (AMD EPYC).", "Our DFT code, r²SCAN single point with band energies (7 atoms, 392 k-points, bands at 180 k-points): 22 s on 4 vCPUs (AMD EPYC).", "Our DFT code, r²SCAN single point with density of states (7 atoms, 196 k-points, 1,568-point k-mesh for the density of states): 19 s on 4 vCPUs (AMD EPYC).", "Our DFT code, r²SCAN+SOC single point with density of states (7 atoms, 196 k-points, 1,568-point k-mesh for the density of states): 19 s on 16 vCPUs (AMD EPYC).", "Together these used 27 vCPU-minutes."]}}